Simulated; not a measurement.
{"formula": "ScMgPdPt", "space_group": "P4mm", "property": "optical response and colour of a metal", "method": {"name": "r²SCAN", "program": "dft", "known_error": "In our tests on 21 metals, its reflectance near 633 nm missed the measured one by 4 percentage points in the median, but by 19 to 28 in copper, TiN and AuAl₂, and in an earlier test by 38 in VN."}, "notes": ["The spectrum is that of independent particles, without local fields or spin–orbit coupling. The free electrons' damping isn't calculated, but taken as 0.1 eV. The transitions between bands are smeared by 0.1 eV, and their lifetimes, which would smooth peaks and dips, are left out.", "A reflectance is a flat surface's at normal incidence, and the colour is that of its mirror reflection in daylight. They and ε are means over polarisations. The film is free-standing and has that mean ε, and the sunlight is AM1.5G. The sphere is far smaller than the wavelength, and a value for a range is a mean over photon energy.", "The lowest plasmon is taken as the first energy at which ε₁ rises through zero with an ε₂ under 2, or under 5 if that zero is sharp. The strongest peak of energy loss can lie far higher. Over 8 eV ε₁ often grazes zero, so the plasmon can be many eV wide, and another zero could have counted. Its energy hasn't been tested against measurement."], "values": {"unscreened_plasma_energy_of_free_electrons_eV": 6.14, "polarisation_of_plasmon_and_onset": "none, as they are those of the mean ε", "lowest_plasmon_eV": 9.53, "interband_onset_eV": null, "reflectance_percent": {"450 nm": 49, "550 nm": 53, "633 nm": 61, "650 nm": 62}, "permittivity_at_633_nm": {"ε1": -6.7, "ε2": 12}, "interband_ε2": {"0.5 eV": 64, "0.75 eV": 32, "1 eV": 20, "1.25 eV": 14, "1.5 eV": 12, "2 eV": 11, "3 eV": 7.1, "5 eV": 9.0}, "plasmonic_quality_−ε1/ε2_at_633_nm": 0.55, "colour_CIELAB": {"L*": 79, "a*": 3, "b*": 5, "C*": 6}, "sunlight_absorbed_by_an_opaque_piece_percent": 35, "daylight_through_a_10_nm_film_percent": 36, "width_of_hyperbolic_range_eV": 0.0, "absorption_of_a_small_sphere_in_water_um2_per_um3": {"400 to 700 nm": 27, "700 to 1350 nm": 5.8}, "mean_interband_ε2_from_800_to_2500_nm": 25}, "structure": {"cell": {"a": 3.279, "c": 6.246}, "sites": [["Sc", "1a", 0, 0, 0], ["Mg", "1a", 0, 0, 0.4937], ["Pd", "1b", 0.5, 0.5, 0.7381], ["Pt", "1b", 0.5, 0.5, 0.2447]], "relaxed_in": "r²SCAN", "starting_structure": "a calculated one from the Open Quantum Materials Database"}, "ground_state": {"method": "r²SCAN", "program": "dft", "energy_above_hull_meV_per_atom": 28, "magnetic_order": "none"}, "notes_on_the_results": {"notes": ["The free electrons' plasma energy is 6.14 eV (6.2 across c and 6.1 along c). The mean ε₁ first rises through zero at 3.23 eV, but with an ε₂ of 6.4 that is too damped to count as a plasmon. The lowest zero that is sharp, or has little loss, is the plasmon at 9.53 eV.", "Up to 8 eV, the mean ε₂ of the transitions between bands has a local peak of 9.6 at 4.4 eV. It is already over 1 at 0.3 eV, the lowest energy that is looked at, so no onset is given. A clear window, in which it stays under 1 just above the plasmon, is looked for only where the plasmon lies under 5 eV.", "At 633 nm, by axis, ε is −5.2 + 14i across c and −9.6 + 8.7i along c. Depending on the polarisation, it reflects 57% across c and 69% along c, a contrast of 12 points.", "Between 0.5 and 5 eV, a small sphere of it in water absorbs with its most prominent peak at 3.10 eV, where its cross-section for each volume is 47 μm² per μm³ and ε is −1.8 + 5.0i for the polarisation that absorbs most. The sphere's plasmon needs ε₁ near −3.5 and a small ε₂.", "From 4.63 eV to 5.27 eV, ε₁ is negative for one polarisation and positive for another. But to count as hyperbolic it has to be larger in size than ε₂ in both, and no such range is 0.05 eV wide. Within that stretch it comes nearest at 5.16 eV, where ε is −2.1 + 8.5i across c and 2.8 + 11i along c."]}, "run_times": {"this_property": ["r²SCAN single point with independent-particle optics (4 atoms, 968 k-points, 484-point k-mesh for the optics, 66 bands, k·p interpolation between the k-points): 38 s on 4 vCPUs (AMD EPYC)."]}}